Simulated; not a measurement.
{"formula": "Cs", "space_group": "Im-3m", "property": "a first look at the mean thermal expansion and, from orthorhombic up, each axis's", "method": {"name": "quasi-harmonic phonons in a learned potential, starting from the crystal as relaxed in r²SCAN", "program": "the learned potential PET-OMAD", "settings": {"potential": "PET-OMAD"}, "in_general": "The potential, not DFT, relaxes the crystal, whose phonons are calculated with it pulled and pushed. Grüneisen's relation gives the expansion, at the volume of 0 K. A potential's phonons can change erratically with strain. Which axis expands most is often wrong. The potential gives the forces and stresses. Our own scripts relax the crystal and take its compliance and force constants by finite differences, phonopy interpolates those, and the scripts sum over the modes."}, "structure": {"cell": {"a": 6.276}, "sites": [["Cs", "2a", 0, 0, 0]], "relaxed_in": "r²SCAN", "starting_structure": "a measured one from the Crystallography Open Database"}, "values": {"mean_linear_thermal_expansion_at_300_K_by_a_learned_potential_in_10⁻⁶/K": null, "mean_linear_thermal_expansion_from_300_to_1000_K_by_a_learned_potential_in_10⁻⁶/K": null, "mean_Grüneisen_parameter_at_300_K_by_a_learned_potential": null, "thermal_pressure_coefficient_at_300_K_by_a_learned_potential_in_MPa/K": null, "Reuss_bulk_modulus_at_300_K_by_a_learned_potential_in_GPa": null, "heat_capacity_at_constant_pressure_at_300_K_by_a_learned_potential_in_J/(K·mol_of_atoms)": null, "thermal_expansion_along_a_at_300_K_by_a_learned_potential_in_10⁻⁶/K": null, "thermal_expansion_along_b_at_300_K_by_a_learned_potential_in_10⁻⁶/K": null, "thermal_expansion_along_c_at_300_K_by_a_learned_potential_in_10⁻⁶/K": null}, "notes_on_the_results": {"notes": ["Thermal expansion, quasi-harmonic to first order, in the learned potential PET-OMAD, which learned PBEsol: not settled, since on a structure that the potential relaxed and DFT didn't, a deformation that keeps the crystal's symmetry lowers its energy, or costs next to nothing, at rest or under a slight strain.", "Structure as PET-OMAD, and not DFT, relaxed it: {\"group\": \"Im-3m\", \"cell\": {\"a\": 6.016}, \"sites\": [[\"Cs\", \"2a\", 0, 0, 0]]} Neighbours: Cs has 8 Cs at 5.21 Å [cube]."]}, "run_times": {"this_calculation": ["The learned potential PET-OMAD, relaxation (1 atom): 8 s on 4 vCPUs (AMD EPYC).", "The learned potential PET-OMAD, relaxation and elastic constants (1 atom): 8 s on 4 vCPUs (AMD EPYC).", "Together these used 64 vCPU-seconds."]}}